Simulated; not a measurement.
{"formula": "Zr2TlC", "space_group": "P6_3/mmc", "property": "orbital make-up of the electronic states", "method": {"name": "r²SCAN, with Löwdin's projections of the states", "program": "our DFT code", "known_error": "In our tests on 61 crystals, our DFT code and VASP agreed within 0.05 eV on a centre and 1 point on a share nine times in ten, but another choice of orbitals often changes a share by 10 to 60% of itself, and typically moves a centre by 0.1 eV, or by 0.3 for an early metal's d and 0.7 for a metal's p."}, "notes": ["Our DFT code projects the states on free atoms' orbitals, made orthogonal by Löwdin's method, and our own script averages over energy, so counts and shares are approximate.", "A shell's centre is the mean energy of the middle 80% of its filled states, over all its element's atoms, and its marks are the means around their 10% and 90% points. Its count includes its share of the bonds, so a formally empty shell has one too.", "Energies are from the Fermi level, and states are counted down to −17 eV. A shell may have gaps between its marks, so its centre is a mean and needn't be a level. Weight in a distant band can pull a mark far out, and the centre too.", "Densities of states are of both spins, and are converged to about 5%, except beside narrow peaks and in dips. Those at the Fermi level are averaged over about 0.1 eV, so beside a steep edge they take in its tail.", "The rest of the states lies in shells that aren't named, such as most elements' outer s, or in no orbital, as between the atoms. Most metals' empty p shells aren't projected on, so their neighbours' counts and shares take in part of that weight.", "These states are calculated without spin–orbit coupling, which would split Tl 6p."], "structure": {"cell": {"a": 3.38, "c": 14.995}, "sites": [["Zr", "4f", "1/3", "2/3", 0.5819], ["Tl", "2c", "1/3", "2/3", 0.25], ["C", "2a", 0, 0, 0]], "relaxed_in": "r²SCAN", "starting_structure": "a calculated one from the Materials Project"}, "values": {"filled_shells": {"Zr 4d": {"electrons_per_atom": 2.9, "centre_eV": null, "lower_mark_eV": null, "upper_mark_eV": -0.5}, "Tl 6s": {"electrons_per_atom": 1.4, "centre_eV": -6.38, "lower_mark_eV": -8.6, "upper_mark_eV": -3.3}, "Tl 6p": {"electrons_per_atom": 2.2, "centre_eV": -2.11, "lower_mark_eV": null, "upper_mark_eV": -0.6}, "C 2p": {"electrons_per_atom": 3.3, "centre_eV": -3.23, "lower_mark_eV": -4.3, "upper_mark_eV": -2.3}}, "states_at_the_fermi_level_per_eV_per_atom": 0.28, "mean_states_per_eV_per_atom_in_ranges_from_the_fermi_level": {"−1.5 to 0 eV": 0.68, "−0.3 to 0 eV": 0.39, "0 to 0.3 eV": 0.22, "0 to 1.5 eV": 0.38}, "shares_at_the_fermi_level_percent": {"Zr 4d": 76, "Tl 6p": 14, "C 2p": 3, "Tl 6s": 3, "the rest": 4}, "states_at_the_fermi_level_per_eV_per_atom_of_its_element": {"Zr 4d": 0.42, "Tl 6s": 0.033, "Tl 6p": 0.16, "C 2p": 0.036}}, "ground_state": {"method": "r²SCAN", "program": "our DFT code", "energy_above_hull_meV_per_atom": 0, "magnetic_order": "none"}, "notes_on_the_results": {"notes": ["Part of Zr 4d lies far down, among the s bands, which pull its lower mark down to −7.4 eV, and can pull its centre too, which comes out at −2.39 eV, so neither is given as a value.", "Part of Tl 6p lies far down, among the s bands, which pull its lower mark down to −7.1 eV, so that isn't given as a value.", "Within 1.5 eV of the Fermi level the density of states, per eV and atom and averaged over about 0.1 eV, is highest (0.98) at −1.30 eV. It stays above half of that from −1.63 to −0.63 eV, which reaches beyond those 1.5 eV. Within 1.5 eV of the Fermi level it is lowest (0.22) at +0.20 eV."]}, "run_times": {"this_property": ["Our DFT code, r²SCAN single point with density of states (8 atoms, 432 k-points, 2,420-point k-mesh for the density of states): 24 s on 4 vCPUs (Intel Xeon 6975P-C)."]}}